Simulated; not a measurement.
{"formula": "SrPtGeSi2", "space_group": "I4mm", "property": "plasma frequency and Fermi velocity", "method": {"name": "r²SCAN", "program": "The DFT code and BoltzTraP2 26.3.1", "known_error": "In our tests on 28 metals, its plasma frequencies missed the measured ones by 13% in the median and were mostly too high, most of all in the magnets Fe and FeSn, at 1.7 and 2.6 times the measured."}, "notes": ["BoltzTraP2 interpolated the bands from 1224 irreducible k-points. The sums over the Fermi surface are at 300 K, without spin–orbit coupling. The plasma frequency is Drude's, unscreened. All electrons are taken to have one mean free path λ, which isn't calculated. Correlations that make electrons heavier are left out."], "values": {"plasma_frequency_eV": 4.57, "rms_fermi_velocity_1e5_m_per_s": 7.2, "resistivity_times_mean_free_path_1e-16_ohm_m2": 18.0, "lowest_plasma_frequency_eV": 3.87, "highest_plasma_frequency_eV": 4.88, "resistivity_times_mean_free_path_along_best_axis_1e-16_ohm_m2": 16.6, "resistivity_times_mean_free_path_along_worst_axis_1e-16_ohm_m2": 22.0}, "structure": {"cell": {"a": 4.366, "c": 10.094}, "sites": [["Sr", "2a", 0, 0, 0], ["Pt", "2a", 0, 0, 0.347], ["Ge", "2a", 0, 0, 0.5997], ["Si", "4b", 0, 0.5, 0.2442]], "relaxed_in": "r²SCAN", "starting_structure": "a calculated one from the Open Quantum Materials Database"}, "ground_state": {"method": "r²SCAN", "program": "dft", "energy_above_hull_meV_per_atom": 16, "magnetic_order": "none"}, "notes_on_the_results": {"notes": ["The plasma frequency is 4.88 eV in the ab plane and 3.87 along c, with a root mean square of 4.57. On their own k-mesh, these sums have 0.30 states per eV and atom at the Fermi level.", "The resistivity times λ is 16.6 × 10⁻¹⁶ Ω m² in the ab plane and 22.0 along c, with a harmonic mean of 18.0."]}, "run_times": {"this_property": ["r²SCAN single point with band energies, 5 runs (5 atoms, 512 k-points): from 8 s (bands at 89 k-points) to 26 s (bands at 320 k-points) on 4 vCPUs (AMD EPYC), summing to 86 s.", "r²SCAN single point with band energies, 2 runs (5 atoms, 512 k-points): 11 s (bands at 1,224 k-points) and 13 s (bands at 525 k-points) on 16 vCPUs (AMD EPYC).", "BoltzTraP2, band interpolation and Boltzmann transport, 4 runs (5 atoms, 3 bands): from 6 s (89 irreducible k-points) to 11 s (1,224 irreducible k-points) on 4 vCPUs (AMD EPYC), summing to 31 s.", "Together these used 14 vCPU-minutes."]}}